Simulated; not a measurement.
{"formula": "LaBiCu2O2Se2", "space_group": "P4mm", "property": "second-order optical susceptibility", "method": {"name": "r²SCAN perturbation theory to third order, for the electrons at low frequency with the ions held", "program": "The DFT code, with our own scripts for the figures over directions", "known_error": "The error of these figures isn't known, since our tests against measurement counted no such run."}, "notes": ["The response has local fields but no excitons, and keeps r²SCAN's own gap, which is about 0.5 eV on its k-mesh, though a mesh can miss the band edges.", "Copper's filled 3d levels lie too high in r²SCAN, which often makes the gap far too narrow, so the electrons' response may be several times too large.", "If spin–orbit coupling, which this response leaves out, makes the real gap narrower than r²SCAN's is without it, the electrons' response is probably larger, and if it closes or inverts the gap these values don't hold.", "Where a cation has a lone pair, as Pb, Bi and Sn can, r²SCAN can greatly overstate the polar distortion, as it did in PbTiO₃ and Sn₂P₂S₆.", "The remaining notes are on the crystal's structure and ground state.", "r²SCAN binds monovalent Cu in oxides too weakly against divalent Cu and the metal, by about 0.1 eV for each Cu atom in our test against measurement. So it makes Cu₂O unstable against CuO and Cu, though the real one is stable.", "The ground state's two gaps alone don't show whether spin–orbit coupling has inverted the bands.", "r²SCAN puts Cu's and Ag's filled d levels too high, so such a compound's gap is typically 0.6 to 1.1 eV too narrow, and can close.", "With spin–orbit coupling a gap in r²SCAN is usually too narrow, unless the bands are inverted, so it needn't be nearer the real one than the gap without."], "caution": "Some of these results are doubtful; see the notes after them.", "values": {"powder_d_pm_per_V": null, "largest_d_with_pump_and_harmonic_polarised_alike_pm_per_V": null}, "structure": {"cell": {"a": 3.994, "c": 8.902}, "sites": [["La", "1a", 0, 0, 0], ["Bi", "1b", 0.5, 0.5, 0.2795], ["Cu", "2c", 0.5, 0, 0.6483], ["O", "2c", 0.5, 0, 0.1498], ["Se", "1a", 0, 0, 0.4843], ["Se", "1b", 0.5, 0.5, 0.8223]], "relaxed_in": "r²SCAN", "starting_structure": "a calculated one from the Open Quantum Materials Database"}, "ground_state": {"method": "r²SCAN", "program": "dft", "energy_above_hull_meV_per_atom": 8, "magnetic_order": "none"}, "notes_on_the_results": {"notes": ["This run failed a check, so its figures are only in these notes, as calculated, and aren't given as values. In r²SCAN the least direct gap is only 0.48 eV, under our limit of 0.7 eV, below which a response of third order depends strongly on the gap, and may not be converged.", "d = χ⁽²⁾/2 in pm/V, with x, y and z along a, b and c: d₃₁ = +318, d₃₃ = −60.4, and symmetry gives the rest.", "Kurtz and Perry's root mean square over orientations, as for a powder, is 305 pm/V. With the pump and its harmonic polarised alike, d reaches 356 pm/V, at θ = 56° from z, at any φ.", "The electrons' refractive index at low frequency is 3.321 for light polarised across c and 2.980 along it. Miller's ratio, the powder's d over the cube of the mean susceptibility of 9.31, is 0.378 pm/V. The run bounds its own numerical error at 0.17 pm/V in an entry of d."]}, "run_times": {"this_property": ["r²SCAN DFPT Raman tensors and χ⁽²⁾ with their ground state (8 atoms, 108 k-points, 1,280-point k-mesh for the density and further k-points of its own for the field's response): 13 min on 16 vCPUs (Intel Xeon)."]}}